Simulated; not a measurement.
{"formula": "Mg8Cu2Al4Si7", "space_group": "Pm", "property": "electric field gradients and quadrupole couplings", "method": {"name": "r²SCAN", "program": "dft", "known_error": "In our tests on 74 crystals, 83 quadrupole couplings of various elements lay typically 10% from the measured ones, and within 25% four times in five, though small ones can be far off."}, "notes": ["The gradients are for atoms at rest. Vzz is the tensor's principal value of largest size. A coupling is the size of eQVzz/h, for the isotope's tabulated quadrupole moment Q (Stone, IAEA, INDC(NDS)-0833, 2021). A site's number counts its element's sites in the structure's order."], "caution": "Some of these results are doubtful; see the notes after them.", "values": {"sites": {"Mg1": {"Vzz_1e21_V_per_m2": 0.62, "asymmetry": 0.45, "isotope": "25Mg", "quadrupole_coupling_size_MHz": 2.98, "highest_NQR_line_MHz": 0.862}, "Mg2": {"Vzz_1e21_V_per_m2": 1.32, "asymmetry": 0.89, "isotope": "25Mg", "quadrupole_coupling_size_MHz": 6.37, "highest_NQR_line_MHz": 1.71}, "Mg3": {"Vzz_1e21_V_per_m2": 0.45, "asymmetry": 0.96, "isotope": "25Mg", "quadrupole_coupling_size_MHz": 2.16, "highest_NQR_line_MHz": 0.574}, "Mg4": {"Vzz_1e21_V_per_m2": 0.54, "asymmetry": 0.28, "isotope": "25Mg", "quadrupole_coupling_size_MHz": 2.62, "highest_NQR_line_MHz": 0.774}, "Mg5": {"Vzz_1e21_V_per_m2": -1.37, "asymmetry": 0.96, "isotope": "25Mg", "quadrupole_coupling_size_MHz": 6.58, "highest_NQR_line_MHz": 1.75}, "Mg6": {"Vzz_1e21_V_per_m2": -1.31, "asymmetry": 0.99, "isotope": "25Mg", "quadrupole_coupling_size_MHz": 6.31, "highest_NQR_line_MHz": 1.67}, "Mg7": {"Vzz_1e21_V_per_m2": -0.65, "asymmetry": 0.82, "isotope": "25Mg", "quadrupole_coupling_size_MHz": 3.12, "highest_NQR_line_MHz": 0.85}, "Mg8": {"Vzz_1e21_V_per_m2": -0.81, "asymmetry": 0.46, "isotope": "25Mg", "quadrupole_coupling_size_MHz": 3.89, "highest_NQR_line_MHz": 1.12}, "Cu1": {"Vzz_1e21_V_per_m2": 3.7, "asymmetry": 0.14, "Vzz_axis": "along b", "isotope": "63Cu", "quadrupole_coupling_size_MHz": 19.7, "highest_NQR_line_MHz": 9.87}, "Cu2": {"Vzz_1e21_V_per_m2": 2.95, "asymmetry": 0.14, "Vzz_axis": "along b", "isotope": "63Cu", "quadrupole_coupling_size_MHz": 15.7, "highest_NQR_line_MHz": 7.88}, "Al1": {"Vzz_1e21_V_per_m2": -2.07, "asymmetry": 0.67, "isotope": "27Al", "quadrupole_coupling_size_MHz": 7.34, "highest_NQR_line_MHz": 2.05}, "Al2": {"Vzz_1e21_V_per_m2": -0.55, "asymmetry": 0.31, "isotope": "27Al", "quadrupole_coupling_size_MHz": 1.96, "highest_NQR_line_MHz": 0.577}, "Al3": {"Vzz_1e21_V_per_m2": -0.93, "asymmetry": 0.53, "isotope": "27Al", "quadrupole_coupling_size_MHz": 3.31, "highest_NQR_line_MHz": 0.947}, "Al4": {"Vzz_1e21_V_per_m2": -1.36, "asymmetry": 0.87, "isotope": "27Al", "quadrupole_coupling_size_MHz": 4.84, "highest_NQR_line_MHz": 1.31}, "Si1": {"Vzz_1e21_V_per_m2": -0.83, "asymmetry": 0.11}, "Si2": {"Vzz_1e21_V_per_m2": -1.88, "asymmetry": 0.4}, "Si3": {"Vzz_1e21_V_per_m2": -0.97, "asymmetry": 0.21}, "Si4": {"Vzz_1e21_V_per_m2": -1.56, "asymmetry": 0.53}, "Si5": {"Vzz_1e21_V_per_m2": -1.01, "asymmetry": 0.89}, "Si6": {"Vzz_1e21_V_per_m2": 1.35, "asymmetry": 0.7}, "Si7": {"Vzz_1e21_V_per_m2": -1.64, "asymmetry": 0.23}}}, "structure": {"cell": {"a": 10.311, "b": 4.012, "c": 10.34, "beta": 119.82}, "sites": [["Mg", "1a", 0, 0, 0], ["Mg", "1a", 0.0552, 0, 0.6821], ["Mg", "1a", 0.1911, 0, 0.3949], ["Mg", "1a", 0.402, 0, 0.2026], ["Mg", "1a", 0.7169, 0, 0.5762], ["Mg", "1a", 0.8208, 0, 0.3464], ["Mg", "1b", 0.1978, 0.5, 0.9466], ["Mg", "1b", 0.9483, 0.5, 0.2025], ["Cu", "1a", 0.531, 0, 0.8494], ["Cu", "1b", 0.8661, 0.5, 0.5364], ["Al", "1b", 0.3553, 0.5, 0.6926], ["Al", "1b", 0.4441, 0.5, 0.4417], ["Al", "1b", 0.5323, 0.5, 0.0461], ["Al", "1b", 0.7111, 0.5, 0.8746], ["Si", "1a", 0.3422, 0, 0.91], ["Si", "1a", 0.4788, 0, 0.6052], ["Si", "1a", 0.766, 0, 0.0626], ["Si", "1b", 0.0738, 0.5, 0.499], ["Si", "1b", 0.2035, 0.5, 0.2019], ["Si", "1b", 0.6191, 0.5, 0.3334], ["Si", "1b", 0.8992, 0.5, 0.7802]], "relaxed_in": "r²SCAN", "starting_structure": "a calculated one from the Alexandria database"}, "ground_state": {"method": "r²SCAN", "program": "dft", "energy_above_hull_meV_per_atom": 135, "magnetic_order": "none"}, "notes_on_the_results": {"notes": ["At Cu1, a coarser mesh of k-points changes the gradient by 6%.", "By Löwdin's projections, Cu1's d orbitals hold 9.67 electrons, and dxy + dx²−y² − (dxz + dyz)/2 − dz² is +0.01, with z along the axis of Vzz; Cu2's d orbitals hold 9.75 electrons, and dxy + dx²−y² − (dxz + dyz)/2 − dz² is −0.03, with z along the axis of Vzz. These counts move charge from anions to cations, so they compare only between sites with like neighbours, and to about 0.03 electron. A positive imbalance makes Vzz more positive, but uneven p orbitals, which aren't counted, often outweigh it.", "At Mg1, Mg2, Mg3, Mg4, Mg5, Mg6, Mg7, Mg8, Al1, Al2, Al3, Al4, Si1, Si2, Si3, Si4, Si5, Si6 and Si7, a coarser mesh of k-points may change the gradient by up to a quarter, or by 0.04 × 10²¹ V/m² where it is small.", "Where the asymmetry is near 1, Vzz's sign and axis say little."]}, "run_times": {"this_property": ["r²SCAN single point with electric field gradients, 2 runs (21 atoms): 44 s (240 k-points) and 83 s (480 k-points) on 16 vCPUs (Intel Xeon).", "r²SCAN single point (21 atoms, 240 k-points): 78 s on 16 vCPUs (Intel Xeon).", "Together these used 55 vCPU-minutes."]}}